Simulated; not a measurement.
{"formula": "Sc3Pd12Al", "space_group": "P4/mmm", "property": "relaxed structure and formation energy", "method": {"name": "r²SCAN", "program": "dft", "known_error": "On alloys and other crystals with few anions or none in our tests, it missed measured formation enthalpies by 0.05 eV per atom and volumes by 1.5% on average. Its competing phases and elements may have used any of our builds. Put on one zero, their energies agreed within 0.13 meV per atom in nine of ten, but about one magnetic run in fifty ended in another state."}, "notes": ["A learned potential took the relaxation's first steps, and DFT finished it. No distortion of lower symmetry was looked for, except any that an order of spins or orbitals brings, so the crystal may be unstable against one.", "The hull is built from a list of measured and predicted phases of these elements, in the same method. Most of those were relaxed by a learned potential and then loosely by DFT, which in a few left the potential's cell as it was.", "In our tests the cohesive energies of 22 transition metals missed by 0.4 eV per atom on average, and a compound carries its elements' errors in proportion.", "The states at the Fermi level are averaged over about 0.1 eV.", "A label such as Sc1 counts that element's sites, in the structure's order.", "The formation energy is relative to hcp Sc (ferromagnetic in r²SCAN, unlike the real metal; the moments lower that metal by about 40 meV per Sc atom), fcc Pd (ferromagnetic in r²SCAN, unlike the real metal; the moments lower that metal by about 10 meV per Pd atom) and fcc Al.", "Our list of phases has no other structure of this formula, so none was compared."], "values": {"formation_energy_eV_per_atom": -0.802, "energy_above_hull_meV_per_atom": 11, "cohesive_energy_eV_per_atom": 4.86, "band_gap_eV": 0.0, "states_at_fermi_level_per_eV_per_atom": 0.63, "unenhanced_sommerfeld_coefficient_mJ_per_K2_per_mol_of_atoms": 1.48, "density_g_per_cm3": 9.7, "volume_Å3_per_atom": 15.4, "magnetic_order": "none", "dimensions_of_bonding": 3, "is_polar": false, "nearest_neighbours_Å": {"Pd–Al": 2.72, "Pd–Pd": 2.72, "Sc–Pd": 2.8}, "neighbours": {"Sc1 and Sc2": "12 Pd at 2.80 to 2.81 Å [cuboctahedron]", "Pd1, Pd3 and Pd4": "4 Sc at 2.80 to 2.81 Å and 8 Pd at 2.80 to 2.82 Å [cuboctahedron]", "Pd2": "8 Pd at 2.72 Å and 4 Al at 2.80 Å [cuboctahedron]", "Pd5": "8 Pd (2 at 2.72, 4 at 2.80 and 2 at 2.82 Å), 2 Al at 2.72 Å and 2 Sc at 2.81 Å [cuboctahedron]", "Al": "12 Pd (8 at 2.72 and 4 at 2.80 Å) [cuboctahedron]"}, "shortest_distances_of_other_pairs_Å": {"Sc–Al": 3.86, "Sc–Sc": 3.96, "Al–Al": 3.96}, "lowest_mixture_of_other_formulas": [{"formula": "ScPd3", "space_group": "Pm-3m", "share_of_atoms": 0.7, "formation_energy_eV_per_atom": -0.867, "structure_is_from": "the Materials Project"}, {"formula": "Pd13Al5", "space_group": "C2/m", "share_of_atoms": 0.225, "formation_energy_eV_per_atom": -0.714, "structure_is_by_analogy": true}, {"formula": "ScPd5", "space_group": "Cmmm", "share_of_atoms": 0.075, "formation_energy_eV_per_atom": -0.607, "structure_is_from": "OQMD"}], "energy_above_that_mixture_meV_per_atom": 11}, "structure": {"cell": {"a": 3.962, "c": 15.692}, "sites": [["Sc", "1a", 0, 0, 0], ["Sc", "2g", 0, 0, 0.2543], ["Pd", "1c", 0.5, 0.5, 0], ["Pd", "1d", 0.5, 0.5, 0.5], ["Pd", "2h", 0.5, 0.5, 0.2539], ["Pd", "4i", 0, 0.5, 0.1269], ["Pd", "4i", 0, 0.5, 0.3816], ["Al", "1b", 0, 0, 0.5]], "relaxed_in": "r²SCAN", "before_relaxation": {"source": "a calculated one from the Alexandria database", "space_group": "P4/mmm", "cell": {"a": 3.999, "c": 15.826}, "sites": [["Sc", "1a", 0, 0, 0], ["Sc", "2g", 0, 0, 0.2546], ["Pd", "1c", 0.5, 0.5, 0], ["Pd", "1d", 0.5, 0.5, 0.5], ["Pd", "2h", 0.5, 0.5, 0.2543], ["Pd", "4i", 0, 0.5, 0.127], ["Pd", "4i", 0, 0.5, 0.3818], ["Al", "1b", 0, 0, 0.5]]}}, "notes_on_the_results": {"notes": ["The relaxed crystal is itself among the listed phases, one from Alexandria.", "No lower state came from starting with parallel or opposed spins."]}, "run_times": {"relaxation_and_ground_state": ["The learned potential PET-MAD, first guess at the structure, which DFT may not use (16 atoms): 10 s on 4 vCPUs (AMD EPYC).", "r²SCAN single point, 3 runs (16 atoms): from 8 s (32 k-points, spin-polarised) to 16 s (196 k-points, light settings) on 4 vCPUs (AMD EPYC), summing to 35 s.", "r²SCAN single point, 9 runs: from 7 s (16 atoms, 243 k-points, spin-polarised, light settings) to 25 s (32 atoms, 98 k-points, spin-polarised, light settings) on 16 vCPUs (AMD EPYC), summing to 2.1 min.", "r²SCAN relaxation (16 atoms, 196 k-points, 5 steps): 12 s on 16 vCPUs (AMD EPYC).", "r²SCAN single point with band energies (16 atoms, 196 k-points, bands at 111 k-points): 16 s on 16 vCPUs (AMD EPYC).", "Together these used 44 vCPU-minutes."]}}